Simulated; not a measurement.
{"formula": "NiSe2O5", "space_group": "C2/c", "property": "orbital make-up of the electronic states", "method": {"name": "r²SCAN+U+rVV10 (U = 2.4 eV on Ni), with Löwdin's projections of the states", "program": "our DFT code", "known_error": "In our tests on eleven compounds of Cr to Ni, VASP's U, which acts on other orbitals than our DFT code's, gave the d states 1 to 9 points more of the valence edge, in one made the lowest empty state another band's, and moved the d states' centre up by up to 0.4 eV and the anion's p down by up to 0.6 in the five where those were compared, while another choice of orbitals often changes a share by 10 to 60% of itself."}, "notes": ["Our DFT code projects the states on free atoms' orbitals, made orthogonal by Löwdin's method, and our own script averages over energy, so counts and shares are approximate.", "A shell's centre is the mean energy of the middle 80% of its filled states, over all its element's atoms, and its marks are the means around their 10% and 90% points. Its count includes its share of the bonds, so a formally empty shell has one too.", "What a shell has below the lowest energy that is counted, as in the 2s bands of N, O and F, is left out, so its count can be short.", "Energies are from the valence-band top, and states are counted down to −12 eV. A shell may have gaps between its marks, so its centre is a mean and needn't be a level. Weight in a distant band can pull a mark far out, and the centre too.", "The U lowers the filled states of the shell that it acts on and raises the empty ones, so these figures depend on its size.", "The shares of the highest filled and the lowest empty state are means over any states that are degenerate with them. Those within 0.3 eV can differ, since a flatter band nearby can outweigh that state.", "The rest of the states lies in shells that aren't named, such as most elements' outer s, or in no orbital, as between the atoms. Most metals' empty p shells aren't projected on, so their neighbours' counts and shares take in part of that weight.", "These states are calculated without spin–orbit coupling, which would split Se 4p.", "The remaining notes are on the crystal's structure and ground state.", "In our tests on oxides of divalent Mn or Ni, the gap in r²SCAN with a U was mostly too narrow, by up to 1.8 eV.", "r²SCAN+U+rVV10 can choose the wrong magnetic order, or give one to a crystal that really has none."], "caution": "The crystal's structure or ground state is in some doubt; see the notes after the results.", "values": {"filled_shells": {"Ni 3d": {"electrons_per_atom": 8.2, "centre_eV": -3.03, "lower_mark_eV": -5.5, "upper_mark_eV": -1.1}, "Se 4p": {"electrons_per_atom": 2.1, "centre_eV": -5.21, "lower_mark_eV": -7.2, "upper_mark_eV": -1.9}, "O 2p": {"electrons_per_atom": 4.9, "centre_eV": -3.3, "lower_mark_eV": -6.8, "upper_mark_eV": -0.9}}, "shares_within_0.3_eV_of_the_valence_band_top_percent": {"O 2p": 59, "Ni 3d": 21, "Se 4p": 10, "the rest": 9}, "shares_within_0.3_eV_of_the_conduction_band_bottom_percent": {"Ni 3d": 49, "Se 4p": 29, "O 2p": 12, "the rest": 11}, "shares_of_the_highest_filled_state_percent": {"O 2p": 62, "Ni 3d": 20, "Se 4p": 9, "the rest": 10}, "shares_of_the_lowest_empty_state_percent": {"Ni 3d": 42, "Se 4p": 35, "O 2p": 13, "the rest": 10}}, "structure": {"cell": {"a": 12.498, "b": 4.624, "c": 7.831, "beta": 113.49}, "sites": [["Ni", "4a", 0, 0, 0], ["Se", "8f", 0.1447, 0.4667, 0.3386], ["O", "4e", 0, 0.672, 0.25], ["O", "8f", 0.1275, 0.2522, 0.1597], ["O", "8f", 0.1296, 0.2295, 0.4889]], "relaxed_in": "r²SCAN+U+rVV10 (U = 2.4 eV on Ni)", "starting_structure": "a calculated one from the Open Quantum Materials Database"}, "ground_state": {"method": "r²SCAN+U+rVV10", "program": "our DFT code", "energy_above_hull_meV_per_atom": 63, "magnetic_order": "antiferromagnetic"}, "notes_on_the_results": {"notes": ["The remaining notes are on the crystal's structure and ground state.", "The crystal lies 63 meV per atom above another structure of this formula, one from Alexandria in space group Pbcn.", "The electrons with a U may settle in several states, and this is the lowest that a search found in this cell."]}, "run_times": {"this_property": ["Our DFT code, r²SCAN+U+rVV10 single point with density of states (32 atoms, 60 k-points, 560-point k-mesh for the density of states, spin-polarised): 2.7 min on 16 vCPUs (AMD EPYC)."]}}